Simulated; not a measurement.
{"property": "adsorption energy", "adsorbate": "SiHMe3", "adsorbate_name": "trimethylsilane", "adsorbate_formula": "C3H10Si", "surface": "a free monolayer of h-BN", "series": ["Adsorption of trimethylsilyl compounds, Me3SiX, on a free monolayer of h-BN, changing the group X", "Adsorption of SiHMe3 on layered materials, changing the material"], "definition": "The energy of the slab with one adsorbate, less those of the relaxed clean slab and the free adsorbate, so that a negative one means binding. It has no zero-point, thermal or spin–orbit term.", "method": "Plane-wave PAW DFT, with a dipole correction and Gaussian smearing of 0.01 eV, extrapolated to none. r²SCAN+rVV10 relaxed the slabs at a cutoff of 570 eV with the Γ point. rev-vdW-DF2, RPBE-D3, HSE06-D3 and ωB97M-V are self-consistent single points on those structures, at 510 eV (570 for ωB97M-V). D3 is the dftd3 library's, with zero damping for RPBE and Becke–Johnson damping for HSE06. The free adsorbate is in a box, at Γ, relaxed from a conformer that the learned potential OrbMol chose. The DFT code's cutoffs are the middle of a smooth edge, and its single points have its search for lower electronic states. The slab's runs have no spin, and that with the adsorbate was tested for a magnetic state.", "slab": "The sheet has the bulk crystal's lattice, and one atom is held so that it can't drift. Its cell has 25 B and 25 N, and one adsorbate on one side, which is 0.74 per nm².", "search": "The learned potential PET-MAD with D3 and another learned potential proposed poses from 240 starts and 48 further moves. DFT took a few steps in 10 trials, and went on to relax 4. The search was for the whole molecule, and didn't look for its reactions, whose products may lie much lower. Starts were put in contact, so a barrier may lie between the gas and a structure here.", "known_errors": "Against 9 measured energies of hydrocarbons, N₂ and CO on graphite or graphene, r²SCAN+rVV10 passed our check. It missed them by 0.01 eV on average (3% of their mean), and changes between like cases by 0.02 eV (7%). The other methods' errors in the energies were 6% in rev-vdW-DF2 and 6% in RPBE-D3. None of those adsorbates had Si, so this case counts as unchecked. In 76 adsorptions of molecules on silicon and, less often, its oxide and nitride, mostly weak ones, the mean differences from our values corrected to CCSD(T) were 8% (0.05 eV) for r²SCAN+rVV10, 10% for rev-vdW-DF2, 12% for ωB97M-V, 15% for RPBE-D3 and 17% for HSE06-D3. In 70 random cases, two searches that were at least as thorough as this one differed by over 0.05 eV in five (by up to 1.2 eV, or about 50%), and in a sixth only one of them found a minimum with the molecule whole. So a lower structure is missed in a few per cent or more. In 25 cases, 1.3 to 2 times the area moved the energy by 0.02 eV on average (1%), and 0.19 at most. In 27 cases on nine crystalline faces, a slab half as thick again moved it by 0.01 eV on average (1%) and 0.08 at most, but on rutile TiO₂(110) the thickness moved it by up to 0.3 eV (12%).", "adsorption_energy_eV": {"r²SCAN+rVV10": -0.3, "rev-vdW-DF2": -0.31, "RPBE-D3": -0.34, "HSE06-D3": -0.37, "ωB97M-V": -0.36}, "agreement": "The 5 functionals agree on the sign. They span 0.07 eV, or 23% of r²SCAN+rVV10's value.", "in_r²SCAN+rVV10": {"geometry": {"about": "A bond here is a distance within 0.4 Å of the sum of two covalent radii, or 0.3 Å with H.", "binding": "No atom of it is within bonding distance of the surface, and it has no ordinary hydrogen bond.", "pair_that_comes_nearest_to_a_bond_ang": {"adsorbate H to surface B": 2.77}, "height_of_its_lowest_C_over_the_outermost_B_and_N_ang": 3.64, "largest_move_in_the_slab_but_for_H_ang": {"N": 0.04}, "shortest_distance_to_its_periodic_images_ang": 7.63}, "parts_of_the_energy_eV": {"straining_the_slab": 0.0, "straining_the_adsorbate": 0.0, "joining_the_two_in_those_shapes": -0.3}, "rVV10's_term_within_the_whole_eV": -0.22, "bader_charges_e": {"net_on_the_adsorbate's_atoms": -0.01}, "dipole_of_the_free_adsorbate_debye": 0.62, "shift_of_the_vacuum_level_on_adsorption_eV": 0.17, "structure": {"about": "In Å, from the slab's nearest atom, with z along the outward normal.", "cell_ang": [[12.503, 0.0, 0.0], [-6.251, 10.828, 0.0], [0.0, 0.0, 21.0]], "adsorbate": ["Si 2.50 1.38 4.26", "H 2.49 1.38 5.75", "C 2.61 3.15 3.66", "H 1.76 3.74 4.00", "H 2.61 3.18 2.56", "H 3.52 3.63 4.01", "C 0.91 0.59 3.65", "H 0.03 1.14 4.00", "H 0.82 -0.44 4.00", "H 0.89 0.58 2.56", "C 3.98 0.40 3.66", "H 3.94 -0.63 4.01", "H 4.00 0.38 2.57", "H 4.91 0.84 4.00"], "nearest_atoms_of_the_slab": ["B 0.00 0.00 0.00", "B 5.00 0.00 0.00", "N 3.75 -0.72 0.00", "B 2.50 4.33 0.01", "N 3.75 3.61 0.00", "N 0.00 1.44 0.00", "N 1.25 -0.72 0.00", "N 1.25 3.61 0.01", "N 5.00 1.44 0.00", "B 3.75 2.17 0.00", "B 2.50 0.00 0.00", "B 1.25 2.17 0.00", "N 2.50 1.44 0.00", "N -1.25 -0.72 0.01", "N 6.25 -0.72 0.02", "B 3.75 -2.17 0.01", "N 2.50 5.78 0.02", "B 5.00 4.33 0.02", "B -1.25 2.17 0.01", "B 1.25 -2.17 0.01", "B 0.00 4.33 0.02", "B 6.25 2.17 0.02"]}}, "orbital_levels_from_the_vacuum_eV": {"about": "A thin slab's edges differ from a thick crystal's, and may be those of either face. An empty level within 1.2 eV of the vacuum is left out.", "r²SCAN+rVV10": {"clean_slab_over_the_whole_zone": {"highest_filled": -6.03}, "free_adsorbate": {"highest_filled": -7.49}, "clean_slab_on_the_mesh": {"highest_filled": -6.44}, "with_the_adsorbate_on_the_mesh": {"highest_filled": -6.61, "shares_of_those_on_the_adsorbate": [0.0]}}, "HSE06": {"clean_slab_over_the_whole_zone": {"highest_filled": -6.57}, "free_adsorbate": {"highest_filled": -8.15}, "clean_slab_on_the_mesh": {"highest_filled": -7.0}, "with_the_adsorbate_on_the_mesh": {"highest_filled": -7.18, "shares_of_those_on_the_adsorbate": [0.0]}}}, "runs_below": "They are those on the slab with its adsorbate, and any that ran out of memory. The references' had like inputs, and are left out with their warnings. The first steps were stopped after six on purpose, which the DFT code can call a failure.", "run_times": ["relaxations with a learned potential, and not DFT (64 atoms): 15 s on one shared H100.", "search for poses with the learned potential PET-MAD-S 1.6.0 and D3 (64 atoms): 770 s on 16 vCPUs (AMD EPYC).", "r²SCAN+rVV10 first steps from several poses in the DFT code, 3 runs (64 atoms): 103 to 200 s each on 8 vCPUs (Intel Xeon).", "r²SCAN+rVV10 relaxation, 4 runs (64 atoms): 17 to 20 s each on 8 vCPUs (AMD EPYC).", "r²SCAN+rVV10 single point, 2 runs (64 atoms): 154 to 284 s each on 8 vCPUs (Intel Xeon).", "rev-vdW-DF2 and RPBE single points (64 atoms): 26 s on 8 vCPUs (AMD EPYC).", "HSE06 single point (64 atoms): 97 s on 8 vCPUs (AMD EPYC).", "ωB97M-V single point (64 atoms): 331 s on 8 vCPUs (AMD EPYC)."]}